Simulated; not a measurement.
{"material": "Au₉In₄ with Sn on 5 of 16 In sites", "family": "alloyed compounds of solder joints and wire bonds", "design": {"compound": "Au9In4", "pad_additive": "none", "pad_percent": 50, "solder_additive": "Sn", "solder_percent": 30}, "formula": "Au36In11Sn5", "started_from": "a measured structure of the plain compound (Journal of the Less Common Metals, 1975; Crystallography Open Database 1510591)", "space_group_of_that_start": "P-43m", "method": "r²SCAN, at 0 K, with the cell and atoms relaxed and without spin–orbit coupling", "check_against_measurements": {"summary": "For plain compounds the change of volume passed its check against diffraction, where differences between two missed by 1.6 percentage points (root mean square, 106 crystals), or 2.1 for those of Fe and Co (19). So did an additive's effect on it in alloys without Fe or Co, missing by 0.8 in 10 series. The heat was compared with calorimetry on 52 crystals, and on 11 additions, whose effects it missed by 3.7 kJ for each mole of atoms, against a bar of 2.5, and the energy above rivals is unchecked.", "properties": {"change of volume": {"bar": "missed, with an error in an additive's effect of 1.01 percentage points in alloys with Fe or Co, the only ones that missed, against a bar of 1 and 1.7 for predicting no change", "least_change_taken_as_resolved": "2.2 percentage points"}, "heat of reaction": {"bar": "missed, with an error in a change of 11 kJ for each mole of atoms, against a bar of 8 and 27 for predicting no change", "least_change_taken_as_resolved": "11.1 kJ/mol of atoms"}}}, "warnings": "The compound is in the lowest of the ordered structures that were tried, which isn't always the one that is known, and it may form only when hot or under pressure. Most measured compounds of Cu, Ni, Fe and Co give out more heat than is calculated, so a positive heat needn't mean that one doesn't form. The rivals are the elements and a list of binary compounds, calculated in the same way, with no solid solutions or ternary compounds. Phonons aren't tested.", "volume_change_on_forming_from_the_solid_elements_percent": -2.29, "heat_of_formation_kJ_per_mole_of_atoms": -11.88, "energy_above_its_rivals_kJ_per_mole_of_atoms": 3.3, "rivals_lowest_mixture_by_shares_of_the_atoms": {"Au10In3": 0.444, "Au7In3": 0.363, "AuSn": 0.192}, "largest_move_of_an_atom_on_relaxing_angstrom": 1.3, "largest_strain_of_the_cells_shape_percent": 7.9, "passes_the_test_of_stability": false, "test_of_stability": "On relaxing, no atom moves by over 0.6 Å and the cell's shape strains by at most 12%. The crystal also lies at most 5 kJ for each mole of atoms above its rivals, or, if the compound without additives already lies above its own rivals, at most 5 kJ more than that.", "volume_cubic_angstrom_per_atom": 19.884, "density_g_per_cm3": 14.369, "structure_before_relaxing": {"cell_angstrom": [[10.0953, 0.0, 0.0], [0.0, 10.0953, 0.0], [0.0, 0.0, 10.0953]], "symbols": ["Au", "Au", "Au", "Au", "Au", "Au", "Au", "Au", "Au", "Au", "Au", "Au", "Au", "Au", "Au", "Au", "Au", "Au", "Au", "Au", "Au", "Au", "Au", "Au", "Au", "Au", "Au", "Au", "Au", "Au", "Au", "Au", "Au", "Au", "Au", "Au", "In", "In", "In", "Sn", "In", "In", "Sn", "In", "Sn", "In", "In", "In", "In", "Sn", "In", "Sn"], "fractional_positions": [[0.101, 0.101, 0.101], [0.101, 0.899, 0.899], [0.899, 0.899, 0.101], [0.899, 0.101, 0.899], [0.335, 0.335, 0.335], [0.335, 0.665, 0.665], [0.665, 0.665, 0.335], [0.665, 0.335, 0.665], [0.824, 0.824, 0.824], [0.824, 0.176, 0.176], [0.176, 0.176, 0.824], [0.176, 0.824, 0.176], [0.361, 0.0, 0.0], [-0.0, 0.639, 0.0], [0.639, 0.0, 0.0], [0.0, 0.361, 0.0], [0.0, 0.0, 0.639], [0.0, 0.0, 0.361], [0.134, 0.5, 0.5], [0.5, 0.866, 0.5], [0.866, 0.5, 0.5], [0.5, 0.134, 0.5], [0.5, 0.5, 0.866], [0.5, 0.5, 0.134], [0.186, 0.186, 0.538], [0.186, 0.814, 0.462], [0.814, 0.814, 0.538], [0.814, 0.186, 0.462], [0.538, 0.186, 0.186], [0.462, 0.186, 0.814], [0.538, 0.814, 0.814], [0.462, 0.814, 0.186], [0.186, 0.538, 0.186], [0.814, 0.462, 0.186], [0.814, 0.538, 0.814], [0.186, 0.462, 0.814], [0.613, 0.613, 0.613], [0.613, 0.387, 0.387], [0.387, 0.387, 0.613], [0.387, 0.613, 0.387], [0.307, 0.307, 0.046], [0.307, 0.693, 0.954], [0.693, 0.693, 0.046], [0.693, 0.307, 0.954], [0.046, 0.307, 0.307], [0.954, 0.307, 0.693], [0.046, 0.693, 0.693], [0.954, 0.693, 0.307], [0.307, 0.046, 0.307], [0.693, 0.954, 0.307], [0.693, 0.046, 0.693], [0.307, 0.954, 0.693]]}, "structure_after_relaxing": {"cell_angstrom": [[10.3549, 0.4028, -0.3875], [0.4103, 10.1068, -0.3075], [-0.3978, -0.3101, 9.919]], "symbols": ["Au", "Au", "Au", "Au", "Au", "Au", "Au", "Au", "Au", "Au", "Au", "Au", "Au", "Au", "Au", "Au", "Au", "Au", "Au", "Au", "Au", "Au", "Au", "Au", "Au", "Au", "Au", "Au", "Au", "Au", "Au", "Au", "Au", "Au", "Au", "Au", "In", "In", "In", "Sn", "In", "In", "Sn", "In", "Sn", "In", "In", "In", "In", "Sn", "In", "Sn"], "fractional_positions": [[0.13535, 0.15141, 0.08421], [0.12943, 0.89558, 0.95202], [0.90677, 0.87703, 0.10271], [0.88764, 0.10873, 0.95342], [0.39856, 0.38452, 0.3145], [0.28862, 0.6594, 0.68278], [0.59196, 0.622, 0.36057], [0.6854, 0.30913, 0.67955], [0.8072, 0.82605, 0.81789], [0.81713, 0.18815, 0.22215], [0.20999, 0.14251, 0.80233], [0.19183, 0.80158, 0.21194], [0.37179, 0.01438, 0.00819], [0.022, 0.64728, -0.04388], [0.63003, 0.02883, -0.06138], [-0.03233, 0.38498, 0.00528], [-0.00205, -0.01396, 0.71561], [0.03985, 0.02799, 0.31667], [0.06808, 0.41672, 0.55525], [0.53366, 0.89072, 0.46175], [0.83545, 0.5614, 0.49539], [0.48602, 0.17066, 0.48462], [0.51696, 0.51327, 0.79651], [0.5161, 0.50877, 0.09117], [0.19588, 0.15547, 0.51898], [0.12721, 0.83626, 0.50272], [0.84171, 0.85417, 0.49744], [0.85927, 0.14102, 0.50514], [0.54306, 0.16819, 0.18485], [0.4648, 0.22089, 0.79381], [0.49241, 0.79957, 0.86066], [0.47325, 0.80124, 0.16806], [0.16801, 0.51475, 0.18332], [0.79341, 0.4798, 0.20308], [0.80772, 0.53103, 0.80228], [0.17678, 0.4357, 0.82738], [0.6255, 0.68588, 0.63715], [0.66934, 0.34823, 0.4026], [0.34129, 0.38818, 0.59724], [0.33005, 0.64572, 0.39868], [0.33363, 0.313, 0.03263], [0.29956, 0.65813, 0.97515], [0.70745, 0.69253, 0.03761], [0.68442, 0.31197, 0.97647], [0.04484, 0.31731, 0.29539], [0.95754, 0.27231, 0.74245], [0.01621, 0.67898, 0.68078], [0.96236, 0.68293, 0.29344], [0.32079, 0.03567, 0.28944], [0.70325, 0.94447, 0.26122], [0.68081, 0.03135, 0.66726], [0.34408, 0.93807, 0.65563]]}, "additives_sites": "One ordered arrangement, the lowest that the learned potential PET-MAD found on relaxing candidates. It also gave the starting volume.", "unused_percentage": "Where the design's additive is \"none\", nothing is added, and the percentage beside it has no effect.", "run_times": ["search of arrangements with the learned potential PET-MAD (52 atoms): 283 s on 16 vCPUs (AMD EPYC).", "r²SCAN relaxation of the cell (52 atoms): 4,886 s on 16 vCPUs (Intel Xeon).", "r²SCAN relaxation of the cell, 5 runs (52 atoms): 4,808 to 5,320 s each on 60 vCPUs (Intel Xeon).", "r²SCAN bands in the DFT code (52 atoms): 471 s on 60 vCPUs (Intel Xeon)."]}